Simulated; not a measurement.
{"formula": "Mo2FeB2", "space_group": "Immm", "property": "orbital make-up of the electronic states", "method": {"name": "r²SCAN, with Löwdin's projections of the states", "program": "our DFT code", "known_error": "In our tests on 61 crystals, our DFT code and VASP agreed within 0.05 eV on a centre and 1 point on a share nine times in ten, but another choice of orbitals often changes a share by 10 to 60% of itself, and typically moves a centre by 0.1 eV, or by 0.3 for an early metal's d and 0.7 for a metal's p."}, "notes": ["Our DFT code projects the states on free atoms' orbitals, made orthogonal by Löwdin's method, and our own script averages over energy, so counts and shares are approximate.", "A shell's centre is the mean energy of the middle 80% of its filled states, over all its element's atoms, and its marks are the means around their 10% and 90% points. Its count includes its share of the bonds, so a formally empty shell has one too.", "Energies are from the Fermi level, and states are counted down to −12 eV, or −17 for Mo 4d and B 2p. A shell may have gaps between its marks, so its centre is a mean and needn't be a level. Weight in a distant band can pull a mark far out, and the centre too.", "Densities of states are of both spins, and are converged to about 5%, except beside narrow peaks and in dips. Those at the Fermi level are averaged over about 0.1 eV, so beside a steep edge they take in its tail.", "The rest of the states lies in shells that aren't named, such as most elements' outer s, or in no orbital, as between the atoms. Most metals' empty p shells aren't projected on, so their neighbours' counts and shares take in part of that weight.", "The remaining notes are on the crystal's structure and ground state.", "r²SCAN puts the magnetic metals Cr, Fe and Co too low in energy beside many of their compounds, so one that has been made can seem unstable, most of all where that element is among its competing phases.", "A non-collinear magnetic order, of which none was calculated, may be lower.", "r²SCAN can give a metal moments that are too large, or that the real one lacks, and can choose the wrong order."], "caution": "The crystal's structure or ground state is in some doubt; see the notes after the results.", "structure": {"cell": {"a": 3.122, "b": 4.645, "c": 7.141}, "sites": [["Mo", "4i", 0, 0, 0.2968], ["Fe", "2b", 0, 0.5, 0.5], ["B", "4g", 0, 0.3042, 0]], "relaxed_in": "r²SCAN", "starting_structure": "a calculated one from the Open Quantum Materials Database"}, "values": {"filled_shells": {"Mo 4d": {"electrons_per_atom": 5.1, "centre_eV": -3.38, "lower_mark_eV": -7.0, "upper_mark_eV": -0.8}, "Fe 3d": {"electrons_per_atom": 6.7, "centre_eV": -2.77, "lower_mark_eV": -5.2, "upper_mark_eV": -0.6}, "B 2p": {"electrons_per_atom": 2.5, "centre_eV": -4.69, "lower_mark_eV": -8.1, "upper_mark_eV": -2.1}}, "states_at_the_fermi_level_per_eV_per_atom": 0.39, "mean_states_per_eV_per_atom_in_ranges_from_the_fermi_level": {"−1.5 to 0 eV": 0.53, "−0.3 to 0 eV": 0.54, "0 to 0.3 eV": 0.38, "0 to 1.5 eV": 0.55}, "shares_at_the_fermi_level_percent": {"Mo 4d": 52, "Fe 3d": 37, "B 2p": 7, "the rest": 4}, "states_at_the_fermi_level_per_eV_per_atom_of_its_element": {"Mo 4d": 0.51, "Fe 3d": 0.73, "B 2p": 0.074}}, "ground_state": {"method": "r²SCAN", "program": "our DFT code", "energy_above_hull_meV_per_atom": 41, "magnetic_order": "antiferromagnetic"}, "notes_on_the_results": {"notes": ["Within 1.5 eV of the Fermi level the density of states, per eV and atom and averaged over about 0.1 eV, is highest (0.84) at +1.25 eV. Within 1.5 eV of the Fermi level it is lowest (0.36) at +0.10 eV.", "The remaining notes are on the crystal's structure and ground state.", "The crystal lies 41 meV per atom above another structure of this formula, one from the Materials Project in space group P4/mbm.", "In its magnetic order, a distortion strains the crystal by up to 0.2% and shifts atoms by up to 0.01 Å, which is averaged out in the structure that is given."]}, "run_times": {"this_property": ["Our DFT code, r²SCAN single point with density of states (10 atoms, 12×12×12 k-mesh, 23×23×23 k-mesh for the density of states, spin-polarised): 2.4 min on 16 vCPUs (AMD EPYC)."]}}